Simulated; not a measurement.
{"formula": "NiPd5Au6", "space_group": "Immm", "property": "magnetic ground state among collinear orders", "method": {"name": "r²SCAN", "program": "dft", "known_error": "On metals of V to Ni other than oxides and halides in our tests, it told rightly whether a magnet has a net moment or is an antiferromagnet in 82 of 96, made strong magnets' net moments 14% too large on average, and gave moments to 13 of 22 that have no magnetic order. Its competing phases and elements may have used any of our builds. Put on one zero, their energies agreed within 0.13 meV per atom in nine of ten, but about one magnetic run in fifty ended in another state."}, "notes": ["The moments are spins alone, and a site's is that within a sphere whose radius is about 0.4 of its atom's shortest bond.", "The values with spin–orbit coupling rest on a further run, with no atom moved and the spins started along c. All the others leave it out.", "Plain r²SCAN's moments in the antiferromagnetic metals that we tested were about right where the measured ones are large, but 1 to 2 μB too high where those are about 2 μB or less. Plain r²SCAN also gives moments, small or large, to many metals that have no magnetic order."], "caution": "Some of these results are doubtful; see the notes after them.", "values": {"magnetic_order": "antiferromagnetic", "kind_of_order_is_decided_in_this_method": true, "net_moment_μB_per_formula_unit": 0.0, "site_moments_μB": {"Ni": [1.1, -1.1]}, "with_spin_orbit": {"sizes_of_spin_moments_μB": {"Ni": 1.07}}, "without_it_on_the_same_k_points": {"sizes_of_spin_moments_μB": {"Ni": 1.08}}, "list_of_orders": [{"order": "the ground state's order (spins opposed in all of the Ni–Ni pairs at 4.00 Å and half at 7.48 Å)", "energy_meV_per_magnetic_atom": -1.7}, {"order": "parallel spins", "energy_meV_per_magnetic_atom": 0}, {"order": "spins opposed in none of the Ni–Ni pairs at 4.00 Å and half at 7.48 Å", "energy_meV_per_magnetic_atom": 5.0}, {"order": "spins opposed in none of the Ni–Ni pairs at 4.00 Å and all at 7.48 Å", "energy_meV_per_magnetic_atom": 10.2}]}, "structure": {"cell": {"a": 4.001, "b": 7.896, "c": 12.089}, "sites": [["Ni", "2a", 0, 0, 0], ["Pd", "2d", 0.5, 0, 0.5], ["Pd", "4i", 0, 0, 0.3327], ["Pd", "4j", 0.5, 0, 0.1617], ["Au", "4h", 0, 0.253, 0.5], ["Au", "8l", 0, 0.2486, 0.1657]], "relaxed_in": "r²SCAN", "starting_structure": "a calculated one from the Alexandria database"}, "ground_state": {"method": "r²SCAN", "program": "dft", "energy_above_hull_meV_per_atom": 42}, "notes_on_the_results": {"notes": ["By their coarse meshes of k-points, the list's energies can be several meV off.", "Spins are opposed in all of the Ni–Ni pairs at 4.00 Å. The spins form alternating (110) layers, 3.6 Å apart.", "This is the lowest state found from five collinear starts. The list's distances and energies, per Ni, are from rougher runs with fewer k-points, on the structure relaxed from parallel spins. With the two compared states relaxed and with the full k-points, this state lies 8.3 meV per Ni below parallel spins. The list leaves out the state without moments, which lies at +192.", "In its magnetic order, a distortion shifts atoms by up to 0.01 Å, which is averaged out in the structure that is given."]}}